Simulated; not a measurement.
{"formula": "Rb2K4AuO", "space_group": "P1", "property": "plasma frequency and Fermi velocity", "method": {"name": "r²SCAN", "program": "The DFT code and BoltzTraP2 26.3.1", "known_error": "In our tests on 28 metals, its plasma frequencies missed the measured ones by 13% in the median and were mostly too high, most of all in the magnets Fe and FeSn, at 1.7 and 2.6 times the measured."}, "notes": ["BoltzTraP2 interpolated the bands from 325 irreducible k-points. The sums over the Fermi surface are at 300 K, without spin–orbit coupling. The plasma frequency is Drude's, unscreened. All electrons are taken to have one mean free path λ, which isn't calculated. Correlations that make electrons heavier are left out."], "structure": {"cell": {"a": 7.794, "b": 7.95, "c": 8.254, "alpha": 58.7, "beta": 62.47, "gamma": 83.94}, "sites": [["Rb", "1a", 0, 0, 0], ["Rb", "1a", 0.1376, 0.57, 0.5468], ["K", "1a", -0.0078, 0.4008, 0.1134], ["K", "1a", 0.5132, 0.1013, 0.3415], ["K", "1a", 0.6473, 0.6368, 0.8894], ["K", "1a", 0.6644, 0.2404, 0.7759], ["Au", "1a", 0.0182, 0.025, 0.5458], ["O", "1a", 0.8142, 0.3228, 0.9556]], "relaxed_in": "r²SCAN", "starting_structure": "a calculated one from the Alexandria database"}, "values": {"plasma_frequency_eV": 1.86, "rms_fermi_velocity_1e5_m_per_s": 3.99, "resistivity_times_mean_free_path_1e-16_ohm_m2": 57.2, "lowest_plasma_frequency_eV": 1.65, "highest_plasma_frequency_eV": 2.06, "resistivity_times_mean_free_path_along_best_axis_1e-16_ohm_m2": 48.1, "resistivity_times_mean_free_path_along_worst_axis_1e-16_ohm_m2": 70.5}, "ground_state": {"method": "r²SCAN", "program": "dft", "energy_above_hull_meV_per_atom": 31, "magnetic_order": "none"}, "notes_on_the_results": {"notes": ["The plasma frequency is 2.06 eV at 7° from the normal to the ab plane, 1.86 at 7° from [110] and 1.65 at 5° from [1−10], with a root mean square of 1.86. On their own k-mesh, these sums have 0.40 states per eV and atom at the Fermi level.", "The resistivity times λ is 48.1 × 10⁻¹⁶ Ω m² at 9° from the normal to the ab plane, 57.1 at 10° from [110] and 70.5 at 6° from [1−10], with a harmonic mean of 57.2."]}, "run_times": {"this_property": ["r²SCAN single point with band energies, 3 runs (8 atoms, 5×5×5 k-mesh): from 31 s (bands at 112 k-points) to 56 s (bands at 320 k-points) on 16 vCPUs (Intel Xeon), summing to 2.1 min.", "BoltzTraP2, band interpolation and Boltzmann transport, 2 runs (8 atoms, 4 bands): 2 s (112 irreducible k-points) and 2 s (325 irreducible k-points) on 4 vCPUs (AMD EPYC).", "Together these used 34 vCPU-minutes."]}}